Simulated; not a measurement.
{"stack": "GeO₂ on Ge(001) (model 2)", "model": "The clean cell has 192 atoms and is 11.4 × 11.4 Å in the plane. It repeats 18 Å of Ge and 10 Å of amorphous GeO₂, with no vacuum. In the plane the Ge has r²SCAN's lattice constant (a = 5.677 Å). The film is one small, fully bonded network of about 3.7 g/cm³, which stands in for the glass. The channel's atoms with one, two and three bonds to O number 3, 6 and 1 at interface 1, and 3, 3 and 4 at interface 2. The cell is one of 48 networks that were annealed by switching bonds under a model of springs, with four H atoms on chosen sorts of site. The learned potential PET-MAD relaxed the lowest, and r²SCAN chose among eight for a low energy, a clean gap, a small field in the channel and a usual density. The cell was aged until 47 anneals and pushes with PET-MAD proposed nothing that r²SCAN put 0.01 eV lower. r²SCAN then relaxed its atoms and its period. A real interface has many local structures, and this is only one.", "method": "Plane-wave PAW DFT, with waves that fade out about a cutoff of 510 eV and end at 561, the one k-point (¼, ¼, ¼) and 0.01 eV of Gaussian smearing. The meta-GGA r²SCAN and the screened hybrid HSE06 each relaxed all the atoms, at a fixed lattice. A layer's band edges are calculated apart, in the same functional on a k-mesh, and lined up by the potential at its inner atoms. They are the bulk material's, and lack a thin layer's confinement, though a monolayer's are those of the lone sheet. A crystal's have r²SCAN's shift from spin–orbit coupling, which nothing else has, and a glass's lie in the tails of its bands. The edges of Ge are its own crystal's, unstrained, over the whole zone and with r²SCAN's shift from spin–orbit coupling. The edges of amorphous GeO₂ are the mean highest filled and lowest empty levels of 6 bulk cells of about 110 atoms, less any on an atom that lacks a bond. They lie in its bands' tails, lack spin–orbit coupling, and in HSE06 scatter by 0.08 and 0.06 eV. Learned potentials quenched those cells, which were picked from more for a low energy and a wide gap, and DFT relaxed them.", "known_errors": "Against 36 measured valence offsets at insulators, HSE06 was 0.73 eV off on average (36% of their size), mostly too low. That missed our marks, but beat predicting no change between like cases. Against 21 measured barriers for electrons, counted from either edge of the channel, HSE06 was 0.62 eV off on average (19% of their size). That missed our marks, but beat predicting no change between like cases. Laboratories differ by over 1 eV on several of these pairs, and many samples have an interlayer that these stacks lack. This stack's HSE06 barrier for holes from Ge into amorphous GeO₂, as a mean over its interfaces, is 0.71 eV (18%) under the median of 3 laboratories' measurements, which span 0.9 eV. So small an interface with a glass has a dipole of its own: over the unstrained models of SiO₂ on Si(001), HSE06's barrier for holes runs from 3.4 to 4.1 eV, a range of 18%. G₀W₀'s edges aren't shown to be better than the hybrids'.", "band_offsets": [{"at": "interface 1, Ge(001) under GeO₂", "from": "Ge", "into": "amorphous GeO₂", "barrier for holes, eV": {"HSE06": 3.23, "HISS": 3.71, "TASK": 2.81, "r²SCAN": 2.55}, "barrier for electrons, eV": {"HSE06": 1.29, "HISS": 1.64, "TASK": 1.7, "r²SCAN": 1.12}}, {"at": "interface 2, Ge(001) under GeO₂", "from": "Ge", "into": "amorphous GeO₂", "barrier for holes, eV": {"HSE06": 3.35, "HISS": 3.86, "TASK": 2.93, "r²SCAN": 2.66}, "barrier for electrons, eV": {"HSE06": 1.17, "HISS": 1.49, "TASK": 1.57, "r²SCAN": 1.02}}], "layers": [{"material": "Ge", "heights_angstrom": [0.0, 17.8], "bulk_gap_eV": {"HSE06": 0.67, "HISS": 0.93, "TASK": 0.73, "r²SCAN": 0.26}, "the edges' shifts by G₀W₀ from HSE06, in the bulk crystal, eV": {"valence": -0.51, "conduction": -0.39}, "HSE06's slope of an electron's energy along z, eV/nm, by a fit that is drawn towards zero where the sites scatter": -0.01}, {"material": "amorphous GeO₂", "heights_angstrom": [17.8, 28.3], "bulk_gap_eV": {"HSE06": 5.19, "HISS": 6.28, "TASK": 5.23, "r²SCAN": 3.94}, "HSE06's slope of an electron's energy along z, eV/nm, by a fit that is drawn towards zero where the sites scatter": -0.09}], "this_cell's_own_gap_at_its_k_point_eV": {"HSE06": 1.61, "HISS": 1.88, "TASK": 1.66, "r²SCAN": 1.21}, "structure_in_HSE06": {"lattice_angstrom": [[11.353, 0.0, 0.0], [0.0, 11.353, 0.0], [-0.347, 0.625, 28.297]], "symbols": ["Ge", "Ge", "Ge", "Ge", "Ge", "Ge", "Ge", "Ge", "Ge", "Ge", "Ge", "Ge", "Ge", "Ge", "Ge", "Ge", "Ge", "Ge", "Ge", "Ge", "Ge", "Ge", "Ge", "Ge", "Ge", "Ge", "Ge", "Ge", "Ge", "Ge", "Ge", "Ge", "Ge", "Ge", "Ge", "Ge", "Ge", "Ge", "Ge", "Ge", "Ge", "Ge", "Ge", "Ge", "Ge", "Ge", "Ge", "Ge", "Ge", "Ge", "Ge", "Ge", "Ge", "Ge", "Ge", "Ge", "Ge", "Ge", "Ge", "Ge", "Ge", "Ge", "Ge", "Ge", "Ge", "Ge", "Ge", "Ge", "Ge", "Ge", "Ge", "Ge", "Ge", "Ge", "Ge", "Ge", "Ge", "Ge", "Ge", "Ge", "Ge", "Ge", "Ge", "Ge", "Ge", "Ge", "Ge", "Ge", "Ge", "Ge", "Ge", "Ge", "Ge", "Ge", "Ge", "Ge", "Ge", "H", "Ge", "H", "O", "O", "H", "O", "H", "Ge", "Ge", "Ge", "Ge", "Ge", "Ge", "Ge", "Ge", "Ge", "Ge", "Ge", "Ge", "Ge", "Ge", "Ge", "Ge", "Ge", "Ge", "Ge", "Ge", "Ge", "Ge", "Ge", "Ge", "Ge", "Ge", "O", "O", "O", "O", "O", "O", "O", "O", "O", "O", "O", "O", "O", "O", "O", "O", "O", "O", "O", "O", "O", "O", "O", "O", "O", "O", "O", "O", "O", "O", "O", "O", "O", "O", "O", "O", "O", "O", "O", "O", "O", "O", "O", "O", "O", "O", "O", "O", "O", "O", "O", "O", "O", "O", "O", "O", "O", "O", "O", "O", "O"], "positions_angstrom": [[8.39, 2.9, 15.64], [4.04, 10.11, 17.26], [2.98, 6.87, 22.66], [6.71, 2.37, 24.18], [7.65, 1.68, 0.2], [9.53, 3.25, -0.21], [1.67, 6.99, -0.24], [2.67, 8.69, 15.81], [0.38, 2.44, 1.76], [2.25, 0.76, 1.77], [11.07, 9.02, 1.55], [2.91, 5.7, 1.41], [5.87, 2.83, 1.56], [8.71, 11.34, 1.63], [5.21, 8.97, 1.36], [8.4, 5.73, 1.65], [1.38, 4.42, 2.85], [4.2, 1.65, 2.97], [1.29, 10.23, 3.01], [4.12, 7.29, 2.85], [6.97, 4.39, 3.08], [9.92, 1.5, 3.13], [6.91, 10.16, 2.82], [9.81, 7.32, 2.86], [11.27, 0.13, 4.58], [2.81, 3.11, 4.37], [11.26, 5.86, 4.24], [2.72, 8.7, 4.31], [5.58, 0.18, 4.35], [8.46, 3.0, 4.42], [5.54, 5.91, 4.36], [8.32, 8.69, 4.27], [1.39, 1.64, 5.8], [4.15, 4.51, 5.82], [1.29, 7.27, 5.73], [4.16, 10.09, 5.75], [6.99, 1.59, 5.8], [9.89, 4.45, 5.76], [7.0, 7.28, 5.78], [9.74, 10.05, 5.8], [-0.05, 3.04, 7.2], [2.77, 0.18, 7.19], [11.2, 8.66, 7.18], [2.71, 5.9, 7.21], [5.58, 3.05, 7.19], [8.39, 0.17, 7.22], [5.58, 8.7, 7.19], [8.44, 5.85, 7.16], [1.33, 4.45, 8.65], [4.17, 1.61, 8.61], [1.3, 10.12, 8.55], [4.16, 7.29, 8.62], [7.01, 4.45, 8.6], [9.85, 1.6, 8.59], [6.98, 10.12, 8.64], [9.83, 7.24, 8.63], [-0.09, 11.54, 10.02], [2.75, 3.02, 10.05], [-0.1, 5.84, 10.06], [2.72, 8.72, 9.97], [5.58, 11.57, 10.03], [8.43, 3.03, 9.99], [5.58, 5.85, 10.03], [8.4, 8.66, 10.02], [1.33, 1.6, 11.48], [4.18, 4.43, 11.49], [1.35, 7.29, 11.41], [4.13, 10.14, 11.38], [7.0, 1.66, 11.43], [9.82, 4.41, 11.46], [6.97, 7.27, 11.48], [9.84, 10.08, 11.41], [-0.11, 3.02, 12.9], [2.79, 11.54, 12.86], [-0.07, 8.67, 12.82], [2.77, 5.9, 12.86], [5.61, 3.03, 12.94], [8.38, 11.51, 12.75], [5.49, 8.72, 12.82], [8.39, 5.82, 12.88], [1.33, 4.52, 14.26], [4.22, 1.54, 14.34], [1.39, 10.06, 14.21], [4.12, 7.33, 14.35], [6.99, 4.47, 14.42], [9.77, 1.51, 14.18], [6.92, 10.16, 14.17], [9.91, 7.2, 14.24], [3.82, 2.75, 25.98], [2.8, 3.09, 15.56], [1.08, 11.26, 21.13], [-0.04, 11.5, 15.5], [6.96, 6.61, -0.13], [8.27, 8.57, 15.38], [5.86, 6.29, 15.77], [7.05, 1.59, 17.18], [1.2, 1.77, 16.78], [3.64, 3.95, 16.51], [8.36, 0.45, 18.91], [8.51, 1.18, 20.24], [10.77, 3.14, 28.4], [9.2, 5.14, 29.34], [6.99, 1.19, -1.08], [0.63, 11.06, 24.27], [1.37, 10.45, 24.43], [2.6, 0.54, 18.36], [1.14, 5.91, 20.27], [9.74, 9.92, 22.26], [0.93, 3.05, 21.39], [5.0, 2.38, 19.48], [0.92, 3.28, 24.65], [4.58, 4.33, 0.11], [-0.1, 5.84, 15.8], [7.86, 4.91, 22.42], [5.71, 11.6, 21.78], [6.82, 8.5, 25.41], [10.77, 5.69, 26.18], [10.11, 3.99, 16.95], [9.84, 4.25, 20.07], [1.04, 7.46, 17.3], [3.37, 8.22, 25.37], [5.3, 7.35, 18.78], [5.02, 5.29, 21.16], [8.47, 11.23, 25.01], [5.63, 11.45, 15.83], [10.38, 10.1, 17.23], [3.02, 11.16, -0.3], [0.12, 11.77, 25.76], [3.32, 9.84, 22.83], [7.29, 9.26, 20.3], [9.35, 7.36, 23.84], [0.17, 6.37, 27.59], [7.34, 10.36, 18.98], [1.61, 10.99, 19.5], [5.65, 0.91, 20.18], [1.83, 4.3, 20.54], [0.51, 3.59, 22.99], [8.83, 9.42, 16.8], [1.67, 1.5, 21.56], [8.85, 9.06, 21.03], [9.2, 5.89, 22.92], [2.52, 8.17, 26.88], [1.8, 9.96, 22.03], [6.49, 1.44, 22.74], [7.52, 7.58, 26.71], [3.64, 10.43, 28.66], [3.53, 4.13, 27.0], [7.42, 3.89, 23.76], [10.76, 5.73, 20.29], [-0.1, 2.12, 25.47], [0.69, 4.82, 25.4], [-0.01, 8.76, 17.88], [3.36, 1.98, 19.09], [10.82, 2.86, 20.46], [10.21, 7.06, 25.3], [5.26, 6.21, 17.44], [0.05, 2.92, 17.52], [6.79, 7.73, 19.62], [1.26, 11.36, 27.02], [2.65, 6.97, 24.38], [7.86, 1.51, 25.17], [9.51, 10.79, 29.2], [7.7, 7.95, 24.01], [5.34, 2.78, 25.16], [9.99, 11.25, 18.49], [10.74, 11.04, 21.38], [1.64, 6.62, 18.75], [6.51, 5.83, 21.87], [3.82, 1.31, 26.98], [5.15, 3.64, 20.65], [5.11, 8.15, 25.38], [5.92, 2.71, 18.03], [3.01, 9.75, 24.56], [9.39, 4.69, 26.55], [4.58, 8.91, 18.48], [9.85, 11.14, 26.07], [7.16, 10.21, 25.57], [3.85, 5.38, 22.45], [5.87, 8.8, 28.45], [6.34, 9.99, 21.6], [9.23, 4.28, 18.45], [0.32, 8.99, 28.5], [3.98, 8.29, 22.34], [7.14, 7.44, 16.13], [8.42, 4.02, 21.04], [4.41, 6.4, 19.96], [4.17, 11.31, 22.54], [5.35, 6.1, 27.68], [8.8, 10.94, 23.32], [10.39, 8.58, 23.15], [1.57, 6.89, 21.64], [2.58, 2.73, 24.76]]}, "run_times": ["r²SCAN relaxation (192 atoms): 68 s on 16 vCPUs (AMD EPYC).", "r²SCAN single point with a search for lower states in the DFT code (192 atoms): 164 s on 16 vCPUs (AMD EPYC).", "HSE06 relaxation (192 atoms): 273 s on 32 vCPUs (AMD EPYC).", "HSE06 single point with a search for lower states in the DFT code (192 atoms): 41 s on one H200.", "HISS single point with a search for lower states in the DFT code (192 atoms): 61 s on one H200.", "TASK single point with a search for lower states in the DFT code (192 atoms): 150 s on 16 vCPUs (AMD EPYC)."]}